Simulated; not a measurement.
{"formula": "HfNbO4", "space_group": "P2_1/c", "property": "phonon spectrum", "method": {"name": "harmonic phonons by finite displacements in r²SCAN", "program": "Our DFT code for the forces and phonopy 4.13 for the interpolation, with our own scripts for the force constants and sums", "known_error": "In our tests of r²SCAN, 11 of 136 crystals with a measured structure had an imaginary mode, and in 7 crystals whose lowest mode was at 20i to 73i cm⁻¹, VASP's lay within 9 cm⁻¹ of it."}, "notes": ["The force constants are from frozen waves at 8 distinct wavevectors, on a superlattice that is at least 9 Å across. The softest waves were calculated again with more k-points.", "The electrons are smeared by 0.15 eV, which weakens any anomaly that comes from the Fermi surface.", "The zone's boundary is listed only where a wave doubles the cell.", "The k-points can move a metal's low modes far: in our tests a denser mesh raised one by half in one metal, and made a large imaginary one real in another.", "The spectrum is that of this magnetic state, and weak moments that the real metal lacks could hide an instability.", "The dispersion's lines are in the reciprocal axes of the conventional cell, and run from Γ up to the wave that doubles the primitive cell. A point with * is interpolated, which is least sure for the lowest branches, and can make a real mode imaginary. On a superlattice under 10 Å across, a low mode with * can be off by half or more, as one was in our test of HfVGe.", "A negative frequency is an imaginary one.", "Wavevectors q are in the reciprocal axes of the conventional cell.", "The values leave out spin–orbit coupling.", "The remaining notes are on the crystal's structure and ground state.", "Without a U, r²SCAN can turn an insulating oxide or halide with moments into a metal.", "r²SCAN can give a metal moments that are too large, or that the real one lacks, and can choose the wrong order."], "caution": "Some of these results are doubtful; see the notes after them.", "structure": {"cell": {"a": 5.768, "b": 4.784, "c": 5.791, "beta": 112.54}, "sites": [["Hf", "2a", 0, 0, 0], ["Nb", "2d", 0.5, 0, 0.5], ["O", "4e", 0.1505, 0.1946, 0.346], ["O", "4e", 0.3512, 0.7058, 0.6484]], "relaxed_in": "r²SCAN", "starting_structure": "a calculated one from the Alexandria database"}, "values": {"has_imaginary_modes": true, "most_imaginary_frequency_cm-1": -31, "most_imaginary_at": "q = (1/2, 1/2, 1/2)", "highest_frequency_cm-1": 755, "optical_frequencies_at_gamma_cm-1": [35, 69, 89, 106, 110, 128, 163, 168, 185, 197, 229, 240, 262, 262, 262, 308, 308, 319, 375, 380, 402, 425, 429, 452, 472, 473, 492, 527, 528, 580, 622, 670, 750], "frequencies_at_zone_boundary_cm-1": {"q = (1/2, 1/2, 1/2)": [-31, -31, 49, 49, 94, 94, 104, 104, 184, 184, 218, 218, 246, 246, 271, 271, 278, 278, 299, 299, 338, 338, 385, 385, 407, 407, 460, 460, 480, 480, 530, 530, 610, 610, 712, 712], "q = (0, 1/2, 0)": [53, 53, 73, 73, 134, 134, 150, 150, 181, 181, 194, 194, 227, 227, 238, 238, 257, 257, 321, 321, 335, 335, 371, 371, 426, 426, 464, 464, 502, 502, 543, 543, 619, 619, 711, 711], "q = (0, 0, 1/2)": [65, 65, 88, 88, 143, 143, 152, 152, 167, 167, 195, 195, 214, 214, 230, 230, 246, 246, 307, 307, 327, 327, 381, 381, 419, 419, 468, 468, 498, 498, 561, 561, 593, 593, 717, 717], "q = (1/2, 1/2, 0)": [65, 65, 84, 84, 138, 138, 144, 144, 172, 172, 202, 202, 230, 230, 247, 247, 268, 268, 299, 299, 317, 317, 384, 384, 417, 417, 438, 438, 498, 498, 547, 547, 633, 633, 704, 704], "q = (1/2, 0, 0)": [66, 79, 88, 97, 130, 140, 159, 180, 194, 195, 198, 205, 206, 208, 218, 221, 258, 271, 282, 314, 329, 348, 366, 380, 406, 442, 455, 484, 499, 516, 525, 549, 566, 638, 672, 736], "q = (1/2, 0, 1/2)": [72, 72, 86, 86, 143, 143, 168, 168, 176, 176, 207, 207, 224, 224, 258, 258, 263, 263, 315, 315, 338, 338, 385, 385, 420, 420, 484, 484, 507, 507, 544, 544, 613, 613, 713, 713], "q = (0, 1/2, 1/2)": [75, 75, 93, 93, 130, 130, 174, 174, 182, 182, 227, 227, 228, 228, 252, 252, 268, 268, 288, 288, 310, 310, 351, 351, 420, 420, 471, 471, 503, 503, 518, 518, 602, 602, 714, 714]}, "dispersion_cm-1": {"(ζ, 0, 0)": {"ζ = 0": [0, 0, 0, 35, 69, 89, 106, 110, 128, 163, 168, 185, 197, 229, 240, 262, 262, 262, 308, 308, 319, 375, 380, 402, 425, 429, 452, 472, 473, 492, 527, 528, 580, 622, 670, 750], "ζ = 1/4*": [42, 53, 84, 96, 103, 103, 113, 147, 147, 182, 182, 206, 212, 224, 245, 245, 250, 272, 290, 298, 329, 368, 369, 385, 417, 441, 450, 477, 494, 504, 521, 526, 578, 630, 673, 744], "ζ = 1/2": [66, 79, 88, 97, 130, 140, 159, 180, 194, 195, 198, 205, 206, 208, 218, 221, 258, 271, 282, 314, 329, 348, 366, 380, 406, 442, 455, 484, 499, 516, 525, 549, 566, 638, 672, 736]}, "(0, ζ, 0)": {"ζ = 0": [0, 0, 0, 35, 69, 89, 106, 110, 128, 163, 168, 185, 197, 229, 240, 262, 262, 262, 308, 308, 319, 375, 380, 402, 425, 429, 452, 472, 473, 492, 527, 528, 580, 622, 670, 750], "ζ = 1/4*": [38, 49, 74, 87, 94, 103, 137, 141, 155, 157, 173, 196, 231, 237, 247, 251, 257, 259, 292, 292, 331, 364, 391, 394, 397, 438, 463, 477, 478, 505, 531, 547, 578, 622, 669, 754], "ζ = 1/2": [53, 53, 73, 73, 134, 134, 150, 150, 181, 181, 194, 194, 227, 227, 238, 238, 257, 257, 321, 321, 335, 335, 371, 371, 426, 426, 464, 464, 502, 502, 543, 543, 619, 619, 711, 711]}, "(0, 0, ζ)": {"ζ = 0": [0, 0, 0, 35, 69, 89, 106, 110, 128, 163, 168, 185, 197, 229, 240, 262, 262, 262, 308, 308, 319, 375, 380, 402, 425, 429, 452, 472, 473, 492, 527, 528, 580, 622, 670, 750], "ζ = 1/4*": [43, 51, 81, 83, 107, 118, 125, 138, 143, 155, 170, 190, 192, 241, 244, 253, 263, 265, 286, 294, 321, 366, 376, 394, 412, 442, 456, 462, 492, 500, 537, 540, 577, 620, 682, 745], "ζ = 1/2": [65, 65, 88, 88, 143, 143, 152, 152, 167, 167, 195, 195, 214, 214, 230, 230, 246, 246, 307, 307, 327, 327, 381, 381, 419, 419, 468, 468, 498, 498, 561, 561, 593, 593, 717, 717]}}, "density_of_states": {"bin_width_cm-1": 40, "percent_of_modes": [1, 6, 7, 7, 10, 8, 10, 7, 5, 6, 5, 5, 6, 5, 2, 4, 1, 2, 2], "percent_imaginary": "<0.1"}, "mean_frequency_cm-1": null, "zero_point_energy_meV_per_atom": null, "vibrational_entropy_J_per_K_mol_atoms": null, "isochoric_heat_capacity_J_per_K_mol_atoms": null}, "ground_state": {"method": "r²SCAN", "program": "our DFT code", "energy_above_hull_meV_per_atom": 88, "magnetic_order": "antiferromagnetic"}, "notes_on_the_results": {"notes": ["Those differ slightly, which adds to the error of any difference between the runs, and can by itself fail a check.", "There are imaginary modes at 1 of the 8 wavevectors that were calculated. The lowest calculated mode is 31i cm⁻¹ at q = (1/2, 1/2, 1/2). It has 45% of its kinetic energy on Hf, 36% on Nb and 19% on O. O moves furthest. So in r²SCAN the crystal would distort at 0 K, but that functional can invent such a mode in a magnetic metal. In our test it gave a stable ferromagnet (hcp Co) a mode of about 250i cm⁻¹ in two codes, where PBEsol has a real one at 266 cm⁻¹.", "The sums over the modes don't count as values, since they need every mode to be real. With every imaginary mode taken as a real one of the same size, the sums over the zone give a mean frequency of 321 cm⁻¹, a zero-point energy of 59.7 meV per atom, and at 298 K an entropy of 21.9 and a heat capacity of 19.9 J/(K·mol of atoms). The lowest gap in the spectrum runs from 646 to 666 cm⁻¹.", "It's calculated as a metal, without LO–TO splitting, so if the real crystal has a gap, the top of each band of modes may be too low.", "The forces are those of its calculated antiferromagnetic order at 0 K."]}, "run_times": {"this_property": ["Our DFT code, r²SCAN single point, 93 runs (spin-polarised): from 46 s (24 atoms, 240 k-points) to 7.9 min (48 atoms, 120 k-points) on 16 vCPUs, summing to 6.1 h.", "Our DFT code, r²SCAN single point, 12 runs (48 atoms, 240 k-points, spin-polarised): 62 min to 2.2 h each on 16 vCPUs (AMD EPYC), summing to 15 h.", "phonopy, phonon spectrum and thermal properties from given force constants (12 atoms): 2 s on 4 vCPUs (Intel Xeon).", "phonopy, phonon density of states from given force constants (12 atoms): 1 s on 4 vCPUs (Intel Xeon).", "phonopy, phonon dispersion from given force constants (12 atoms): 1 s on 4 vCPUs (Intel Xeon).", "Together these used 343 vCPU-hours."]}}